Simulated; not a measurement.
{"film": "amorphous GeO₂", "guest": "Ca", "charge": "+2", "method": "Plane-wave PAW DFT in our DFT code, at Γ, in fixed periodic cells with one added atom of the guest. Many starts were proposed by a learned potential, and r²SCAN found every structure here, with a cutoff of 330 eV, coarse grids and a held total spin. Energies are single points at those structures, with a free spin and the program's search for lower electronic states, in r²SCAN, r²SCAN+rVV10 and PBEsol at 570 eV, and in HSE06 and DD-PBE0 at 510 eV. (The cutoffs are smooth, and the program's warnings quote their upper ends, 10% higher.) Another method may prefer another site, spin or path than r²SCAN's. DD-PBE0 is PBE0 with 1/ε∞ of exact exchange, here 0.4. A full shell with a wide gap was tested for a magnetic state only in r²SCAN. There is no spin–orbit coupling, and no thermal or zero-point term. A cell's highest filled and lowest empty Kohn–Sham levels are given where they lie at the guest, shifted for its images, which can put them outside the gap.", "cells": "The film is modelled by 6 periodic cells, with no surface, which were chosen from 11 for a low energy and a wide gap. First the learned potential PET-MAD-S 1.6 quenched them from the melt at a median rate of about 60 K/ps, with springs to keep hot anions from pairing. r²SCAN, in an earlier build of our DFT code, then aged each by keeping whichever of over 100 local disturbances lowered it, and r²SCAN+rVV10 relaxed it to zero stress. This record uses 2 of them.", "check_against_measurements": "This film and charge haven't been checked. In the method's main check, which it missed, singly charged ions' barriers in SiO₂ and As₂Se₃ were about a quarter too low. Six looser comparisons were from 56% too low to 31% too high, and four disputed or doubtful measurements were missed by factors of 2 to 9.", "known_errors": "Cells' barriers scatter by a median 21% of their mean. A missed chain leaves a barrier too high, and a missed site too low. Searched twice as hard from another seed, 11 barriers under 2.8 eV moved by a mean of 7% (37% at worst). Higher ones are usually too high: 11 moved by a mean of 12% (39% at worst), mostly downwards. The RPA, at r²SCAN's structures, differed from 113 full shells' barriers by a mean of 4%, and VASP's r²SCAN from 14 barriers by 1%. In cells four times as large, 9 barriers at charge +1 moved by a mean of 1.4%, and 3 other saddles weren't found again. Real films have rarer and deeper traps, and other defects, than a few small cells do.", "film_alone": {"atoms_in_a_cell": {"Ge": 36, "O": 72}, "density_g_per_cm3": 3.45, "r²SCAN_permittivity_at_Γ_as_a_median_of_three_cells": {"static": 5.12, "optical": 2.5}, "gap_at_Γ_eV": {"r²SCAN": 4.08, "r²SCAN+rVV10": 4.04, "PBEsol": 3.39, "HSE06": 5.33, "DD-PBE0": 7.73}}, "definitions": "A cell's barrier is the highest top on the lowest chain of hops found that takes the guest from its lowest site to a site at least 10 Å away, and counts from the lowest site. The search, in r²SCAN, pulled the guest from the low sites in many directions, ran elastic bands between some of them, converged the saddles that mattered, and relaxed to both sides of each. The other methods were run only at the first site and r²SCAN's one or two highest tops, so they can miss their own highest. It's that atom's own barrier, with no field and no other defect. The charge is the whole cell's, and the barrier has no correction for its images. The film's strain energy is that of its atoms as they stand, with the guest taken away, over the untouched film. Its lasting change compares the last site with the first, each emptied and relaxed. Two of the film's atoms count as bonded up to 0.33 Å over their covalent radii's sum, unless both are Si, Ge, B or P and they share two or more N, O or C neighbours. A bond is listed as broken or made only if their distance also changes by over 0.5 Å, and a metal's contacts with metals, Si or Ge aren't listed.", "this_charge's_mean_energy_over_the_stablest_at_mid-gap_eV": {"r²SCAN": 0.0, "HSE06": 0.0}, "mean_barrier_eV": {"r²SCAN": 1.05, "r²SCAN+rVV10": 1.04, "PBEsol": 1.04, "HSE06": 1.07, "DD-PBE0": 1.15}, "methods_spread_percent_of_r²SCAN's": 10, "methods_agree_on_the_cells'_order": true, "rates": {"about": "log₁₀ of the rate a second of such a move, from each method's mean barrier, with an assumed prefactor of 10¹³ a second, no field, and the film and the charge unchanged. An error of 0.2 eV is 1.5 powers of ten at 400 °C.", "100 °C": {"r²SCAN": -1.2, "r²SCAN+rVV10": -1.0, "PBEsol": -1.0, "HSE06": -1.5, "DD-PBE0": -2.5, "r²SCAN's_slowest_and_fastest_cells": [-3.9, 1.5]}, "400 °C": {"r²SCAN": 5.1, "r²SCAN+rVV10": 5.2, "PBEsol": 5.2, "HSE06": 5.0, "DD-PBE0": 4.4, "r²SCAN's_slowest_and_fastest_cells": [3.6, 6.6]}}, "by_cell": {"cell 1": {"search": "108 pulls and 4 bands met 23 sites and 8 converged saddles, in 3,247 force calls, until nothing was left to try.", "barrier_eV": {"r²SCAN": 0.85, "r²SCAN+rVV10": 0.85, "PBEsol": 0.85, "HSE06": 0.86, "DD-PBE0": 0.92}, "r²SCAN": {"lowest_site": {"film's_bonds_changed": {"made": {"Ge–O": 1}}, "neighbours_Å": "O 2.37, O 2.38, O 2.39, O 2.40, O 2.57, O 2.99", "guest's_Bader_charge_e": 1.7, "cell's_moment_μB": 0, "film's_strain_energy_eV": 1.54, "atoms_within_3.6_Å_of_the_guest_xyz": "O -1.15 -0.79 1.92; O -1.84 -1.43 -0.45; O 1.77 -0.51 -1.51; O 0.44 2.15 -0.96; O 1.60 1.46 1.38; O 1.28 -2.70 -0.17; O -0.61 0.75 -2.87; Ge 1.88 2.58 0.00; Ge -1.99 -2.28 1.17; Ge 1.54 -2.27 -1.86; Ge -0.28 2.46 -2.59"}, "highest_top": {"distance_from_the_lowest_site_Å": 2.6, "film's_bonds_changed_since_then": "none", "neighbours_Å": "O 2.45, O 2.50, O 2.58, O 2.71, O 2.77, O 2.90, O 3.02", "guest's_Bader_charge_e": 1.74, "cell's_moment_μB": 0, "film's_strain_energy_eV": 1.74, "atoms_within_3.6_Å_of_the_guest_xyz": "O 0.56 -2.32 -0.56; O 0.82 -1.54 1.80; O -0.47 -0.87 -2.38; O -2.04 -1.72 -0.47; O -0.85 2.59 -0.46; O 2.48 1.10 -1.01; O -2.49 0.91 1.44; Ge -0.86 -2.42 -1.61; Ge 0.48 -3.20 1.01"}, "hops": [{"top_eV": 0.85, "neighbours_at_the_top_Å": "O 2.45, O 2.50, O 2.58, O 2.71, O 2.77, O 2.90, O 3.02", "next_site_eV": 0.13, "neighbours_there_Å": "O 2.29, O 2.39, O 2.42, O 2.53, O 2.56, O 2.70", "guest_moves_Å": 5.1, "film's_largest_move_Å": 0.5, "lesser_sites_passed": 1}, {"top_eV": 0.45, "neighbours_at_the_top_Å": "O 2.23, O 2.32, O 2.38, O 2.46, O 2.98", "next_site_eV": 0.15, "neighbours_there_Å": "O 2.28, O 2.34, O 2.38, O 2.40, O 2.54, O 2.57, O 2.69", "guest_moves_Å": 2.0, "film's_largest_move_Å": 0.6}, {"top_eV": 0.7, "neighbours_at_the_top_Å": "O 2.27, O 2.28, O 2.36, O 2.48, O 2.60, O 2.79, O 3.00", "next_site_eV": 0.24, "neighbours_there_Å": "O 2.36, O 2.40, O 2.43, O 2.56, O 2.64, O 2.69", "guest_moves_Å": 3.9, "film's_largest_move_Å": 0.7}, {"top_eV": 0.78, "neighbours_at_the_top_Å": "O 2.23, O 2.25, O 2.31, O 2.41", "next_site_eV": 0.14, "neighbours_there_Å": "O 2.28, O 2.31, O 2.41, O 2.48, O 2.48", "guest_moves_Å": 3.4, "film's_largest_move_Å": 0.6}], "film's_bonds_changed_at_the_end": {"broken": {"Ge–O": 1}}, "lasting_change_in_the_film_eV": 0.0}}, "cell 2": {"search": "145 pulls and 13 bands met 43 sites and 11 converged saddles, in 4,300 force calls, of which the last 3,677 gained little or nothing.", "barrier_eV": {"r²SCAN": 1.25, "r²SCAN+rVV10": 1.24, "PBEsol": 1.24, "HSE06": 1.28, "DD-PBE0": 1.37}, "r²SCAN": {"lowest_site": {"film's_bonds_changed": "none", "neighbours_Å": "O 2.37, O 2.40, O 2.44, O 2.44, O 2.47, O 2.70, O 2.71", "guest's_Bader_charge_e": 1.69, "cell's_moment_μB": 0, "film's_strain_energy_eV": 1.46, "atoms_within_3.6_Å_of_the_guest_xyz": "O 0.29 2.14 -0.98; O 1.08 -0.93 1.93; O -1.51 -1.77 -0.73; O 0.30 -0.53 -2.36; O -2.11 0.28 1.26; O -2.07 1.10 -1.35; O 2.52 0.84 -0.51; Ge -0.91 -1.84 -2.44; Ge -3.01 1.30 0.12; Ge 2.01 2.25 -1.41; Ge -1.10 2.39 -2.07; O 2.26 1.62 2.07; Ge 2.58 -0.08 2.36"}, "highest_top": {"distance_from_the_lowest_site_Å": 3.7, "film's_bonds_changed_since_then": "none", "neighbours_Å": "O 2.37, O 2.38, O 2.71, O 2.90, O 2.96", "guest's_Bader_charge_e": 1.75, "cell's_moment_μB": 0, "film's_strain_energy_eV": 1.4, "atoms_within_3.6_Å_of_the_guest_xyz": "O -0.34 2.33 0.27; O 2.04 0.06 -1.23; O 2.17 1.14 1.14; O 1.01 -2.37 -1.35; O -1.44 -1.86 1.79; O -2.04 -1.25 -1.90; Ge 2.60 -1.66 -1.16; Ge 2.98 1.36 -0.41"}, "hops": [{"top_eV": 0.42, "neighbours_at_the_top_Å": "O 2.29, O 2.40, O 2.43, O 2.45, O 2.67", "next_site_eV": 0.27, "neighbours_there_Å": "O 2.36, O 2.36, O 2.42, O 2.51, O 2.64, O 2.90, O 2.99", "guest_moves_Å": 2.4, "film's_largest_move_Å": 0.3}, {"top_eV": 1.25, "neighbours_at_the_top_Å": "O 2.37, O 2.38, O 2.71, O 2.90, O 2.96", "next_site_eV": 0.01, "neighbours_there_Å": "O 2.30, O 2.32, O 2.38, O 2.45, O 2.53, O 2.63", "guest_moves_Å": 5.8, "film's_largest_move_Å": 0.4, "lesser_sites_passed": 1}, {"top_eV": 0.68, "neighbours_at_the_top_Å": "O 2.30, O 2.30, O 2.35, O 2.37, O 2.87, O 2.87", "next_site_eV": 0.6, "neighbours_there_Å": "O 2.29, O 2.31, O 2.39, O 2.42, O 2.46", "guest_moves_Å": 4.3, "film's_largest_move_Å": 0.5, "lesser_sites_passed": 2}], "film's_bonds_changed_at_the_end": "none", "lasting_change_in_the_film_eV": 0.0}}}, "run_times": ["further relaxations at one charge, in r²SCAN at the searches' cutoff, in our DFT code, 2 runs (109 atoms): 68 to 72 s each on one H100.", "a stretch of the search for hops, in r²SCAN at the searches' cutoff, in our DFT code, 2 runs (109 atoms): 377 to 520 s each on one H100.", "single points in r²SCAN, with the search for lower states, in our DFT code, 5 runs (108 to 109 atoms): 133 to 499 s each on 8 vCPUs (AMD EPYC 9755).", "single points in r²SCAN, then r²SCAN+rVV10, then PBEsol, with the search for lower states, in our DFT code, 5 runs (109 atoms): 130 to 152 s each on 8 vCPUs (AMD EPYC 9755).", "single points in HSE06, then DD-PBE0, with the search for lower states, in our DFT code, 5 runs (109 atoms): 15 to 25 s each on one H100.", "relaxations of the film with the guest taken out, in r²SCAN at the searches' cutoff, in our DFT code, 2 runs (108 atoms): 256 to 391 s each on 4 vCPUs (AMD EPYC 9755)."]}